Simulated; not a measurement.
{"formula": "Ta2VRu5", "space_group": "Pbam", "property": "electric field gradients and quadrupole couplings", "method": {"name": "r²SCAN", "program": "dft", "known_error": "In our tests on 74 crystals, 83 quadrupole couplings of various elements lay typically 10% from the measured ones, and within 25% four times in five, though small ones can be far off."}, "notes": ["The gradients are for atoms at rest. Vzz is the tensor's principal value of largest size. A coupling is the size of eQVzz/h, for the isotope's tabulated quadrupole moment Q (Stone, IAEA, INDC(NDS)-0833, 2021). A site's number counts its element's sites in the structure's order.", "Spin–orbit coupling is left out, which can move the gradients at and beside Ta. In our tests it moved some heavy elements' by next to nothing, and Bi's in Bi₂Se₃ by over half."], "caution": "Some of these results are doubtful; see the notes after them.", "structure": {"cell": {"a": 5.341, "b": 10.339, "c": 4.228}, "sites": [["Ta", "4g", 0.1522, 0.3589, 0], ["V", "2b", 0, 0, 0.5], ["Ru", "2d", 0, 0.5, 0.5], ["Ru", "4g", 0.1701, 0.1055, 0], ["Ru", "4h", 0.1208, 0.7683, 0.5]], "relaxed_in": "r²SCAN", "starting_structure": "a guess, made by putting other elements into another crystal's structure, and relaxing or resizing it with learned potentials"}, "values": {"sites": {"Ta": {"Vzz_1e21_V_per_m2": -4.91, "asymmetry": 0.98, "isotope": "181Ta", "quadrupole_coupling_size_MHz": 376, "highest_NQR_line_MHz": 72.2}, "V": {"Vzz_1e21_V_per_m2": 3.43, "asymmetry": 0.6, "Vzz_axis": "at 82° to its shortest bond (to Ru)", "isotope": "51V", "quadrupole_coupling_size_MHz": 4.31, "highest_NQR_line_MHz": 0.89}, "Ru1": {"Vzz_1e21_V_per_m2": 5.69, "asymmetry": 0.71, "isotope": "101Ru", "quadrupole_coupling_size_MHz": 63.3, "highest_NQR_line_MHz": 17.6}, "Ru2": {"Vzz_1e21_V_per_m2": -4.94, "asymmetry": 0.43, "isotope": "101Ru", "quadrupole_coupling_size_MHz": 54.9, "highest_NQR_line_MHz": 15.9}, "Ru3": {"Vzz_1e21_V_per_m2": 4.34, "asymmetry": 0.94, "isotope": "101Ru", "quadrupole_coupling_size_MHz": 48.2, "highest_NQR_line_MHz": 12.9}}}, "ground_state": {"method": "r²SCAN", "program": "dft", "energy_above_hull_meV_per_atom": 0, "magnetic_order": "none"}, "notes_on_the_results": {"notes": ["By Löwdin's projections, V's d orbitals hold 3.77 electrons, and dxy + dx²−y² − (dxz + dyz)/2 − dz² is +0.14, with z along the axis of Vzz. These counts move charge from anions to cations, so they compare only between sites with like neighbours, and to about 0.03 electron. A positive imbalance makes Vzz more positive, but uneven p orbitals, which aren't counted, often outweigh it.", "At Ta, Ru1, Ru2 and Ru3, a coarser mesh of k-points may change the gradient by up to a quarter, or by 0.04 × 10²¹ V/m² where it is small.", "Where the asymmetry is near 1, Vzz's sign and axis say little."]}, "run_times": {"this_property": ["r²SCAN single point with electric field gradients, 2 runs (16 atoms): 21 s (378 k-points) and 35 s (792 k-points) on 16 vCPUs (Intel Xeon).", "r²SCAN single point (16 atoms, 378 k-points): 21 s on 16 vCPUs (AMD EPYC).", "Together these used 21 vCPU-minutes."]}}